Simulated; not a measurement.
{"formula": "Fr2SrNb2O7", "space_group": "C2/m", "property": "spin–orbit splittings at the band edges", "method": {"name": "r²SCAN with spin–orbit coupling", "program": "dft", "known_error": "In our tests on 11 semiconductors with no atom heavier than tellurium, r²SCAN's split-off energies were typically 5% under the measured ones (in Carrier and Wei, arXiv:cond-mat/0403409), while its gaps are usually too narrow, and its spin splittings have had only one test against measurement (Sakano et al., arXiv:1205.3005)."}, "notes": ["The bands, and so the gap, were made self-consistent with spin–orbit coupling, with no atom moved.", "The crystal has an inversion, which with time reversal keeps every level twofold, so no band's spins are split.", "Coordinates of k are in the reciprocal axes of the conventional cell.", "The remaining notes are on the crystal's structure and ground state.", "Nearly all the compounds of Fr from which the hull is built are copies of like elements' compounds, so a missing competing phase is likelier than usual.", "The gap in r²SCAN is typically 20 to 30% too narrow, by our tests."], "values": {"r²SCAN_gap_without_the_coupling_eV": 2.22, "r²SCAN_gap_with_the_coupling_eV": 2.2, "valence_top_at": "zone-boundary point k = (1, 0, −0.5)", "conduction_bottom_at": "zone-boundary point k = (0, 0, 0.5)", "valence_spin_splitting_meV": 0, "valence_spin_splitting_coefficient_α_eV_Å": 0, "conduction_spin_splitting_meV": 0, "conduction_spin_splitting_coefficient_α_eV_Å": 0}, "structure": {"cell": {"a": 5.723, "b": 5.717, "c": 12.845, "beta": 102.62}, "sites": [["Fr", "4i", 0.189, 0, 0.3745], ["Sr", "2a", 0, 0, 0], ["Nb", "4i", 0.4037, 0, 0.8347], ["O", "2b", 0, 0.5, 0], ["O", "4i", 0.3467, 0, 0.6876], ["O", "8j", 0.1785, 0.2502, 0.849]], "relaxed_in": "r²SCAN", "starting_structure": "a guess, made by putting other elements into another crystal's structure, with its cell estimated from like compounds, by learned potentials and a fit to DFT's volumes"}, "ground_state": {"method": "r²SCAN", "program": "dft", "energy_above_hull_meV_per_atom": 9, "magnetic_order": "none"}, "notes_on_the_results": {"notes": ["Without the coupling, neither edge is a threefold level that lies clear of the other bands, so no split-off energy is given."]}, "run_times": {"this_property": ["r²SCAN+SOC single point with band energies (12 atoms, 48 k-points, with a search for the band edges over many further k-points): 6.0 min on 16 vCPUs (Intel Xeon)."]}}